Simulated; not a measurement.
{"formula": "In2AsP", "space_group": "P-4m2", "property": "spin–orbit splittings at the band edges", "method": {"name": "r²SCAN with spin–orbit coupling", "program": "dft", "known_error": "In our tests on 11 semiconductors with no atom heavier than tellurium, r²SCAN's split-off energies were typically 5% under the measured ones (in Carrier and Wei, arXiv:cond-mat/0403409), while its gaps are usually too narrow, and its spin splittings have had only one test against measurement (Sakano et al., arXiv:1205.3005)."}, "notes": ["The bands, and so the gap, were made self-consistent with spin–orbit coupling, with no atom moved."], "caution": "The crystal's structure or ground state is in some doubt; see the notes after the results.", "structure": {"cell": {"a": 4.231, "c": 5.98}, "sites": [["In", "2g", 0, 0.5, 0.2578], ["As", "1a", 0, 0, 0], ["P", "1c", 0.5, 0.5, 0.5]], "relaxed_in": "r²SCAN+rVV10", "starting_structure": "a calculated one from the Materials Project"}, "values": {"r²SCAN_gap_without_the_coupling_eV": 0.59, "r²SCAN_gap_with_the_coupling_eV": 0.52, "valence_top_at": "Γ", "conduction_bottom_at": "Γ", "valence_split_off_energy_eV": 0.22, "valence_spin_splitting_meV": 0, "valence_spin_splitting_coefficient_α_eV_Å": "under 0.05", "conduction_spin_splitting_meV": 0, "conduction_spin_splitting_coefficient_α_eV_Å": "under 0.05"}, "ground_state": {"method": "r²SCAN+rVV10", "program": "dft", "energy_above_hull_meV_per_atom": 5, "magnetic_order": "none"}, "notes_on_the_results": {"notes": ["Without the coupling, the valence edge at Γ has three levels within 22 meV. With it, the second pair of levels there lies 20 meV lower than the first, and the third 234 meV lower. That fits one threefold level which the crystal field has split, with a split-off energy of 223 meV, though the levels' orbitals weren't examined.", "Without the coupling, the conduction edge isn't a threefold level that lies clear of the other bands, so it gets no split-off energy.", "Spins at the valence edge: the band's two branches lie within 1 meV of each other. Near Γ they have no splitting that is linear in k, or one with a coefficient under 0.05 eV Å.", "Spins at the conduction edge: the band's two branches lie within 1 meV of each other. Near Γ they have no splitting that is linear in k, or one with a coefficient under 0.05 eV Å.", "The remaining notes are on the crystal's structure and ground state.", "At its size, the gap in r²SCAN+rVV10 is typically 20 to 40% too narrow, by our tests, and can be under half the real one."]}, "run_times": {"this_property": ["r²SCAN single point, 2 runs (4 atoms): 4 s (96 k-points) and 6 s (392 k-points) on 4 vCPUs (AMD EPYC).", "r²SCAN single point with band energies, 2 runs (4 atoms, 216 k-points): 6 s (bands at 3 k-points) and 10 s (bands at 123 k-points) on 4 vCPUs (AMD EPYC).", "r²SCAN+SOC single point with band energies (4 atoms, 150 k-points, with a search for the band edges over many further k-points): 6 s on 16 vCPUs (AMD EPYC).", "Together these used 3.3 vCPU-minutes."]}}